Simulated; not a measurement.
{"formula": "Ni5Pt6", "space_group": "P2/m", "property": "plasma frequency and Fermi velocity", "method": {"name": "r²SCAN", "program": "The DFT code and BoltzTraP2 26.3.1", "known_error": "In our tests on 28 metals, its plasma frequencies missed the measured ones by 13% in the median and were mostly too high, most of all in the magnets Fe and FeSn, at 1.7 and 2.6 times the measured."}, "notes": ["BoltzTraP2 interpolated the bands from 7824 irreducible k-points. The sums over the Fermi surface are at 300 K, without spin–orbit coupling. The plasma frequency is Drude's, unscreened. All electrons are taken to have one mean free path λ, which isn't calculated. Correlations that make electrons heavier are left out.", "These are the figures of the magnetic order that is given, and can change much with that order.", "The remaining notes are on the crystal's structure and ground state.", "Another structure of this formula, one from Alexandria in space group P1, lies 34 meV per atom below the crystal.", "r²SCAN can give a metal moments that are too large, or that the real one lacks, and can choose the wrong order."], "structure": {"cell": {"a": 4.43, "b": 5.392, "c": 6.455, "beta": 94.75}, "sites": [["Ni", "1a", 0, 0, 0], ["Ni", "2m", 0.3344, 0, 0.666], ["Ni", "2n", 0.335, 0.5, 0.6675], ["Pt", "2j", 0.5, 0.253, 0], ["Pt", "4o", 0.1647, 0.2529, 0.3302]], "relaxed_in": "r²SCAN", "starting_structure": "a calculated one from the Alexandria database"}, "values": {"plasma_frequency_eV": 5.42, "rms_fermi_velocity_1e5_m_per_s": 4.21, "resistivity_times_mean_free_path_1e-16_ohm_m2": 8.83, "lowest_plasma_frequency_eV": 4.46, "highest_plasma_frequency_eV": 5.88, "resistivity_times_mean_free_path_along_best_axis_1e-16_ohm_m2": 7.34, "resistivity_times_mean_free_path_along_worst_axis_1e-16_ohm_m2": 12.0, "spin_polarisation_of_current_percent": 42}, "ground_state": {"method": "r²SCAN", "program": "dft", "energy_above_hull_meV_per_atom": 82, "magnetic_order": "ferromagnetic"}, "notes_on_the_results": {"notes": ["The plasma frequency is 5.88 eV along b, 5.79 at 4° from [10−1] and 4.46 at 17° from [101], with a root mean square of 5.42.", "The resistivity times λ is 7.34 × 10⁻¹⁶ Ω m² along b, 8.30 at 6° from [10−1] and 12.0 at 16° from [101], with a harmonic mean of 8.83.", "The mean plasma frequency is 4.56 eV for the majority spin and 2.93 eV for the minority spin, which add in squares. In these sums the two spins have 0.20 and 0.68 states per eV and atom, with root-mean-square velocities of 7.36 and 2.60 × 10⁵ m/s. With one relaxation time, the current's spin polarisation is 42%, in favour of the majority spin."]}, "run_times": {"this_property": ["r²SCAN single point with band energies, 40 runs (11 atoms, 550 k-points, spin-polarised): from 33 s (bands at 144 k-points) to 1.8 min (bands at 356 k-points) on 16 vCPUs, summing to 32 min.", "BoltzTraP2, band interpolation and Boltzmann transport, 4 runs (11 atoms): from 12 s (23 bands, 144 irreducible k-points) to 70 s (24 bands, 2,743 irreducible k-points) on 4 vCPUs, summing to 2.4 min.", "BoltzTraP2, band interpolation and Boltzmann transport (11 atoms, 24 bands, 7,824 irreducible k-points): 3.0 min on 32 vCPUs (AMD EPYC).", "Together these used 10 vCPU-hours."]}}